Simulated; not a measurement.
{"formula": "Co(C12H12O2N2)(N3)2", "space_group": "P2_1/c", "property": "a calculation that gave no result", "of": {"calculation": "a search for hops in a learned potential", "settings": {"ion": "H", "by": "vacancy", "charge": 1}}, "method": {"name": "a search for hops in a learned potential, for the crystal as relaxed in r²SCAN+rVV10", "program": "UPET 0.3.1, and the DFT code"}, "notes": ["The remaining notes are on the crystal's structure and ground state.", "r²SCAN makes azides too stable beside N₂. So an azide can seem stable though the real one would release energy by giving off N₂.", "Without a U, the gap in r²SCAN+rVV10 of a compound with moments on an open d shell can be several times too narrow.", "r²SCAN+rVV10 can choose the wrong magnetic order, or give one to a crystal that really has none."], "caution": "The crystal's structure or ground state is in some doubt; see the notes after the results.", "structure": {"cell": {"a": 10.765, "b": 6.532, "c": 9.721, "beta": 109.25}, "sites": [["Co", "2a", 0, 0, 0], ["C", "4e", 0.1989, 0.1504, 0.6211], ["C", "4e", 0.2581, 0.0548, 0.2538], ["C", "4e", 0.3076, 0.0472, 0.7128], ["C", "4e", 0.3658, 0.1483, 0.3527], ["C", "4e", 0.3944, 0.1488, 0.8316], ["C", "4e", 0.4845, 0.5485, 0.5655], ["O", "4e", 0.3871, 0.7016, 0.5166], ["N", "4e", 0.0167, 0.7351, 0.6554], ["N", "4e", 0.0627, 0.7227, 0.2781], ["N", "4e", 0.1103, 0.6759, 0.402], ["N", "4e", 0.1742, 0.1516, 0.1389], ["H", "4e", 0.1299, 0.0733, 0.5285], ["H", "4e", 0.24, 0.6054, 0.7664], ["H", "4e", 0.3256, 0.6089, 0.1867], ["H", "4e", 0.2987, 0.6438, 0.4772], ["H", "4e", 0.4263, 0.0593, 0.4433], ["H", "4e", 0.4531, 0.0758, 0.1226]], "relaxed_in": "r²SCAN+rVV10", "starting_structure": "a measured one from the Crystallography Open Database"}, "ground_state": {"method": "r²SCAN+rVV10", "program": "dft", "energy_above_hull_meV_per_atom": 294, "magnetic_order": "antiferromagnetic"}, "notes_on_the_results": {"notes": ["No barrier is given for H⁺ by vacancies, since the search in the learned potential failed to reach the saddle of a hop that may decide the barrier. So DFT had no sound path to calculate. The search ran in the learned potential PET-OMat, in a supercell of 140 atoms that repeats every 11.7 Å, with the crystal's lattice held. The vacancy and its saddles were then relaxed again in a cell of 280 atoms (12.6 Å), whose energies are given. The potential has no notion of charge. The vacancy is spread out, with 3 H atoms off their sites in place of 4, whose sites span 5.59 Å. It is as low when spread out, with 2 H atoms off their sites in place of 3, whose sites span 4.30 Å; 0.02 eV higher when split, with one H between two empty sites, H5 and H6, that lie 3.75 Å apart (that H has 1 C at 1.09 Å and 1 H at 1.96 Å); 0.26 eV higher when spread out, with 3 H atoms off their sites in place of 4, whose sites span 4.48 Å; and 0.37 eV higher at H4. A plain vacancy at H6 isn't stable. Energies are counted from the vacancy's lowest form. The vacancy's lowest hops are one from the spread-out form on H3/H5/H5/H6 to the spread-out form on H3/H5/H6, of 0.80 Å, with its saddle at 0.02 eV; one from the spread-out form on H2/H4/H5/H6 to H4, in which 4 atoms move, but not in step, by 3.16, 1.60, 0.95 and 0.76 Å, at 0.45 eV; one from the spread-out form on H3/H5/H6 to H4, in which 3 atoms move, but not in step, by 3.16, 0.86 and 0.84 Å, at 0.62 eV; one from H4 to H3, of 2.54 Å, at 1.40 eV; one from H4 to H5, of 3.11 Å, at 1.51 eV. Of 97 candidate hops, 20 were followed to a saddle. The search dropped 13 of the 97 beforehand, for lying over about 5 eV halfway or for sliding to another resting place. As the potential relaxes them, without DFT, the hops that it followed to a saddle cross the crystal along a at 2.92 eV, which fails a check and may be far off. That figure doesn't count as a value. Halfway along, and roughly relaxed by the potential in the smaller cell, 3 hops whose saddles weren't reached lie at 0.07 eV, 0.50 eV and 0.83 eV. The search broke down there, so that is no result. 2 of their bands had their highest images at 2.26 eV and 3.66 eV when given up, which is no result either. Every barrier, place, length and energy here, but the perfect crystal's, comes from structures that the learned potential relaxed and DFT didn't. Fixed settings of the search for hops, unless a run says otherwise: BFGS relaxes the defect's forms to 0.015 eV/Å or for 150 steps, whichever comes first. Each hop is first relaxed halfway along, in up to 5 of the roomiest ways past the atoms in between. Only hops that may bear on a barrier, and a few more, get a band, by one of those ways. Another way gets one only if its middle lies below that band's top, so a lower way can be missed. A band starts with 5 to 9 images between its ends, and has springs of 1 eV/Å² and the improved tangent. FIRE moves it to 0.3 eV/Å or for 25 steps, and then, with its top image climbing and looser limits for the others, to 0.04 eV/Å or for 80 steps. A band that passes a resting place is split there. A top image that hasn't settled is then moved on its own, by BFGS. A hop is given up if its ends relax to other places, if over 0.12 eV/Å is left on its top image, or if an atom jumps over 2.2 Å between images. In a larger cell BFGS relaxes each form and saddle to 0.01 eV/Å or for 110 steps, with a saddle kept from moving along its unstable mode, or along its band if none is found. It counts as lost there if its fastest atom's distance to one of its 4 nearest neighbours changes by over 0.3 Å. Any band still running 120 minutes into the search is stopped, and so is any relaxation at 180 minutes. Fixed settings of the denser bands in PET-OMat: up to 12 hops that still have no saddle, and may decide the easiest path or the barrier that was asked for, get such bands from two starts, and keep the lower. Those have 7 to 35 images between their ends, whatever number the run has set, and springs of 5 eV/Å². FIRE moves them whole for up to 250 steps, and only then do their top images climb, by BFGS. They are given up 220 minutes into the search, and in this potential the search's other two limits on time are 180 minutes longer than usual. Within one search, any second potential only recalculates the energies, with no atom moved, and its figures aren't given here.", "The remaining notes are on the crystal's structure and ground state.", "Its volume ends 6% smaller than in the measured structure from which it began."]}, "run_times": {"this_calculation": ["The learned potential PET-OMat, relaxations and nudged elastic bands for a vacancy's hops, then single points of the smaller cell in MACE-MPA-0 (139 atoms, at least 20 paths, minima and saddles relaxed again with 279 atoms): 5.3 h on 16 vCPUs (Intel Xeon)."]}}